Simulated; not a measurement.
{"formula": "MnF2", "space_group": "Pnma", "property": "relaxed structure and formation energy", "method": {"name": "r²SCAN+U (U = 1.7 eV on Mn)", "program": "dft", "known_error": "On oxides and halides with a U in our tests, it missed measured formation enthalpies by 0.03 eV per atom and volumes by 1% on average. Its competing phases and elements may have used any of our builds. Put on one zero, their energies agreed within 0.13 meV per atom in nine of ten, but about one magnetic run in fifty ended in another state."}, "notes": ["A learned potential took the relaxation's first steps, and DFT finished it. No distortion of lower symmetry was looked for, except any that an order of spins or orbitals brings, so the crystal may be unstable against one.", "The hull is built from a list of measured and predicted phases of these elements, in the same method. Most of those were relaxed by a learned potential and then loosely by DFT, which in a few left the potential's cell as it was.", "The energies of the metals with a U, and of O₂, F₂ and Cl₂, each have a shift that is fitted to measured formation enthalpies.", "In our tests on fluorides of Cr and Co, the method favoured the metal's higher valence by about 0.2 eV per metal atom, which bears on the energy above the hull.", "A label such as F1 counts that element's sites, in the structure's order.", "The formation energy is relative to Mn's fitted energy and F₂'s fitted energy.", "In our tests on five chlorides and bromides, the gap in r²SCAN with a U was up to 1.5 eV too narrow. We have tested no fluoride, whose gap may be several eV too narrow.", "r²SCAN+U can choose the wrong magnetic order, or give one to a crystal that really has none."], "caution": "Some of these results are doubtful; see the notes after them.", "structure": {"cell": {"a": 5.573, "b": 3.464, "c": 6.693}, "sites": [["Mn", "4c", 0.2439, 0.25, 0.1008], ["F", "4c", 0.1376, 0.25, 0.415], ["F", "4c", 0.5077, 0.25, 0.6551]], "relaxed_in": "r²SCAN+U (U = 1.7 eV on Mn)", "before_relaxation": {"source": "a calculated one from the Materials Cloud three-dimensional crystals database, as copied in the data set Massive Atomic Diversity", "space_group": "Pnma", "cell": {"a": 5.473, "b": 3.485, "c": 6.813}, "sites": [["Mn", "4c", 0.241, 0.25, 0.0945], ["F", "4c", 0.1309, 0.25, 0.4062], ["F", "4c", 0.4962, 0.25, 0.6475]]}}, "values": {"formation_energy_eV_per_atom": -2.896, "energy_above_hull_meV_per_atom": 57, "band_gap_eV": 4.33, "gap_is_direct": true, "least_direct_gap_eV": 4.33, "density_g_per_cm3": 4.78, "volume_Å3_per_atom": 10.77, "magnetic_order": "antiferromagnetic", "kind_of_order_is_decided_in_this_method": true, "net_moment_μB_per_formula_unit": 0.0, "dimensions_of_bonding": 3, "is_polar": false, "nearest_neighbours_Å": {"Mn–F": 2.16}, "neighbours": {"Mn": "9 F (7 at 2.16 to 2.26 and 2 at 2.75 Å)", "F1": "4 Mn (1 at 2.18, 1 at 2.20 and 2 at 2.23 Å)", "F2": "5 Mn (1 at 2.16, 2 at 2.26 and 2 at 2.75 Å)"}, "shortest_distances_of_other_pairs_Å": {"Mn–Mn": 3.43}, "lowest_mixture_of_other_formulas": [{"formula": "Mn7F16", "space_group": "R-3", "share_of_atoms": 0.958, "formation_energy_eV_per_atom": -2.863, "structure_is_from": "Alexandria"}, {"formula": "Mn", "share_of_atoms": 0.042}], "energy_above_that_mixture_meV_per_atom": -152}, "measured": ["Measured on MnF2 (rutile, P42/mnm): band gap 9.0 eV.", "Measured on MnF2 (tetragonal, P42/mnm): density 3980 kg/m³ (298 K).", "Measured on MnF2 (P42/mnm): density 4 g/cm³.", "Measured on MnF2 (P42/mnm): density 3.98 g/cm³ (single crystal).", "Measured on MnF2 (P42/mnm): formation enthalpy -795 kJ/mol, or -2.747 eV/atom (single crystal, 298 K).", "Measured on MnF2 (P42/mnm): formation enthalpy -189 kcal/mol, or -2.732 eV/atom (298 K).", "Measured on MnF2 (P42/mnm): formation enthalpy -190 kcal/mol (298 K).", "Measured on MnF2 (P42/mnm): volume 13.10 Å³/atom (diffraction).", "Measured on MnF2 (P42/mnm): volume 13.11 Å³/atom (diffraction)."], "notes_on_the_results": {"notes": ["Through its 9 F, Mn shares faces with 4 Mn, edges with 8 Mn, and corners with 4 Mn.", "The crystal lies 57 meV per atom above another structure of this formula, a measured one (COD 9007535) in space group P4_2/mnm. That structure has a formation energy of −2.953 eV per atom and 13.2 Å³ per atom, and is listed with 6 atoms in its primitive cell. On its own mesh of k-points, that structure's gap is 3.6 eV in r²SCAN+U (a full calculation may find another magnetic order, and a gap that differs by about 1 eV).", "The lowest calculated mixture of competing phases rests on the fitted energy of Mn, with which that metal's compounds are usually off by 0.1 eV for each of its atoms, and seldom by over 0.3. Alloys and other metal-rich compounds of Mn are left out in r²SCAN+U, and one of them might lower the mixture.", "Occupations of the d shells' natural orbitals, out of 1 for each spin, with U = 1.7 eV on Mn: Mn, majority 1.00 × 5 and minority 0.05 × 2, 0.04, 0.03 × 2.", "The band gap is direct, at Γ. The valence bands are as high at the zone-boundary point k = (0, 0, 0.5), to within 0.01 eV. Here k is in the reciprocal axes of the conventional cell."]}, "run_times": {"relaxation_and_ground_state": ["r²SCAN+U single point, 14 runs (spin-polarised): from 11 s (12 atoms, 72 k-points) to 33 s (12 atoms, 280 k-points) on 4 vCPUs (AMD EPYC), summing to 3.8 min.", "r²SCAN+U single point, 3 runs (spin-polarised): from 7 s (24 atoms, 36 k-points, light settings) to 8 s (12 atoms, 280 k-points) on 16 vCPUs (AMD EPYC), summing to 22 s.", "r²SCAN+U relaxation, 2 runs (12 atoms, spin-polarised): 12 s (72 k-points, 7 steps) and 18 s (280 k-points, 6 steps) on 16 vCPUs (AMD EPYC).", "r²SCAN+U single point with band energies, 2 runs (12 atoms, 280 k-points, spin-polarised): 9 s (bands at 22 k-points) and 20 s (bands at 136 k-points) on 16 vCPUs (AMD EPYC).", "Together these used 37 vCPU-minutes."]}}